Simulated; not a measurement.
{"formula": "SrCa2P2", "space_group": "P-3m1", "property": "large polarons", "method": {"name": "r²SCAN+rVV10, by Fröhlich's model and Feynman's solution of it, from the band masses, the Born charges and the vibrations at Γ, with the response to a field in r²SCAN", "program": "dft", "known_error": "In our tests on six simple semiconductors and halides, the electrons' coupling lay within 20% of the value that follows from measurements in five (listed by Devreese, arXiv:cond-mat/0004497) and was half of it in CuCl (whose measured phonon we took from memory), and holes, edges of d or f bands and compounds of Pb, Bi or Po weren't tested."}, "notes": ["Masses are in electron masses, at the polar phonons' energy from each band edge, and α is the Fröhlich coupling. The model leaves out short-range forces, which can trap a carrier whatever its α.", "The remaining notes are on the crystal's structure and ground state.", "The gap in r²SCAN+rVV10 is typically 20 to 30% too narrow, by our tests."], "structure": {"cell": {"a": 4.689, "c": 7.435}, "sites": [["Sr", "1a", 0, 0, 0], ["Ca", "2d", "1/3", "2/3", 0.3532], ["P", "2d", "1/3", "2/3", 0.7555]], "relaxed_in": "r²SCAN+rVV10", "starting_structure": "a calculated one from the Alexandria database"}, "values": {"electron_frohlich_coupling": 1.56, "electron_polaron_binding_meV": 55, "electron_polaron_mass_m_e": 1.0, "hole_frohlich_coupling": 2.0, "hole_polaron_binding_meV": 70, "hole_polaron_mass_m_e": 1.8, "mean_longitudinal_polar_phonon_meV": 34}, "ground_state": {"method": "r²SCAN+rVV10", "program": "dft", "energy_above_hull_meV_per_atom": 0, "magnetic_order": "none"}, "notes_on_the_results": {"notes": ["ε∞ is 6.05 and ε₀ is 12.9, and 1/ε∞ − 1/ε₀, as a mean over directions, is 0.0876. The longitudinal polar modes that screen most lie between 15 and 42 meV.", "Electrons, at M: the conductivity mass is 0.77, and α uses ⟨√m⟩² = 0.78. Summed over the polar modes, α is 1.56, and with a mean phonon of 34 meV the length √(ħ/2mω) is 11.9 Å. The polaron is bound by 54.8 meV, and its mass is 1.0.", "Holes, at Γ: the conductivity mass is 0.98, and α uses ⟨√m⟩² = 1.3. Summed over the polar modes, α is 2.00, and with a mean phonon of 34 meV the length √(ħ/2mω) is 9.3 Å. The polaron is bound by 70.4 meV, and its mass is 1.8. With the band's anisotropy, the coupling adds to the polaron's mass, to first order, as α = 3.01 would in a round band. By direction and band, the masses run from about 0.29 to 3.3 or more, so one mass stands for them only roughly. The band is no ellipsoid, and by a rough estimate its warping could change the polaron's mass by a tenth to a fifth.", "Each band within 0.12 eV of an edge is calculated out to 0.4 Å⁻¹ from it, and interpolated smoothly between the calculated directions. The conductivity mass is from the carriers' mean squared speed in those bands, by Boltzmann's weights. Their kT is set to two fifths of the phonons' energy, so that a parabolic band's current would be carried at that energy.", "For the coupling and the range of masses, a band is taken as a parabola in each direction, which understates α and the polaron's mass where it flattens further out. Where it doesn't reach the phonons' energy, the parabola is fitted where it comes nearest to that, and is rough. In the coupling, a split-off band counts by its Boltzmann factor at 300 K, or is left out if it's over 0.04 eV away and flat in some direction. A polaron's mass is the conductivity mass times the factor that Feynman's whole solution gives for the ellipsoid that best fits its band."]}, "run_times": {"this_property": ["r²SCAN+rVV10 finite-difference Γ-point phonons with their ground state (5 atoms, 144 k-points): 12 s on 16 vCPUs (AMD EPYC).", "r²SCAN DFPT permittivity and Born charges with their ground state (5 atoms, 144 k-points, further k-points of its own for the field's response): 12 s on 4 vCPUs (AMD EPYC).", "r²SCAN+rVV10 single point with band energies, 5 runs (5 atoms, 75 k-points): from 3 s to 5 s (both of those: bands at 11 k-points) on 4 vCPUs (AMD EPYC), summing to 22 s.", "Together these used 5.5 vCPU-minutes."]}}